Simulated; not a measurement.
{"formula": "La2Pt3AuSn4", "space_group": "P-4m2", "property": "relaxed structure and formation energy", "method": {"name": "r²SCAN", "program": "our DFT code", "known_error": "On alloys and other crystals with few anions or none in our tests, it missed measured formation enthalpies by 0.05 eV per atom and volumes by 1.5% on average. Its competing phases and elements may have used any of our builds. Put on one zero, their energies agreed within 0.13 meV per atom in nine of ten, but about one magnetic run in fifty ended in another state."}, "notes": ["A learned potential took the relaxation's first steps, and DFT finished it. No distortion of lower symmetry was looked for, except any that an order of spins or orbitals brings, so the crystal may be unstable against one.", "The values with spin–orbit coupling rest on a further run, with no atom moved. All the others leave it out. In our tests on six compounds, our DFT code and VASP differed by 0.01 eV per atom on average in the coupling's effect on the formation energy.", "The hull is built from a list of measured and predicted phases of these elements, in the same method. Most of those were relaxed by a learned potential and then loosely by DFT, which in a few left the potential's cell as it was.", "In our tests the cohesive energies of 22 transition metals missed by 0.4 eV per atom on average, and a compound carries its elements' errors in proportion.", "The states at the Fermi level are averaged over about 0.1 eV.", "A label such as Pt1 counts that element's sites, in the structure's order.", "The formation energy is relative to double hcp La, fcc Pt, fcc Au and grey Sn.", "Our list of phases has no other structure of this formula, so none was compared.", "r²SCAN puts grey tin, the reference for Sn, about 0.1 eV per atom too far below white tin, the metal (against the real difference in Mehl et al., arXiv:2010.07168). So a metal's formation energy can be about 0.1 eV too high for each Sn atom, as our fit to measured intermetallics also finds, with a wide scatter. That changes its energy above the hull only where elemental Sn is a competing phase."], "values": {"formation_energy_eV_per_atom": -0.919, "energy_above_hull_meV_per_atom": 12, "cohesive_energy_eV_per_atom": 5.06, "band_gap_eV": 0.0, "states_at_fermi_level_per_eV_per_atom": 0.41, "unenhanced_sommerfeld_coefficient_mJ_per_K2_per_mol_of_atoms": 0.96, "density_g_per_cm3": 11.05, "volume_Å3_per_atom": 23.06, "magnetic_order": "none", "formation_energy_with_spin_orbit_eV_per_atom": -0.904, "band_gap_with_spin_orbit_eV": 0.0, "states_at_fermi_level_with_spin_orbit_per_eV_per_atom": 0.41, "dimensions_of_bonding": 3, "is_polar": false, "nearest_neighbours_Å": {"Pt–Sn": 2.61, "Au–Sn": 2.72, "La–Pt": 3.49}, "neighbours": {"La": "6 Pt (2 at 3.49 and 4 at 3.57 Å), 2 Au at 3.49 Å and 8 Sn (4 at 3.49 and 4 at 3.59 Å) [1 more Sn at 4.02 Å]", "Pt1": "4 Sn at 2.72 Å, 4 Au at 3.28 Å and 4 La at 3.49 Å", "Pt2": "5 Sn (1 at 2.61 and 4 at 2.68 Å) and 4 La at 3.57 Å", "Au": "4 Sn at 2.72 Å, 4 Pt at 3.28 Å and 4 La at 3.49 Å", "Sn1 and Sn2": "4 Pt at 2.68 Å, 4 Sn at 3.28 Å and 4 La at 3.59 Å [distorted cuboctahedron]", "Sn3": "3 Pt (1 at 2.61 and 2 at 2.72 Å), 2 Au at 2.72 Å and 4 La at 3.49 Å [1 more La at 4.02 Å]"}, "lowest_mixture_of_other_formulas": [{"formula": "LaPt2Sn2", "space_group": "P2_1/c", "share_of_atoms": 0.5, "formation_energy_eV_per_atom": -0.991, "structure_is_by_analogy": true}, {"formula": "LaPtAuSn2", "space_group": "P2_1/m", "share_of_atoms": 0.5, "formation_energy_eV_per_atom": -0.872, "structure_is_from": "OQMD"}], "energy_above_that_mixture_meV_per_atom": 12}, "structure": {"cell": {"a": 4.64, "c": 10.711}, "sites": [["La", "2g", 0, 0.5, 0.2437], ["Pt", "1a", 0, 0, 0], ["Pt", "2g", 0, 0.5, 0.6244], ["Au", "1b", 0.5, 0.5, 0], ["Sn", "1c", 0.5, 0.5, 0.5], ["Sn", "1d", 0, 0, 0.5], ["Sn", "2g", 0, 0.5, 0.868]], "relaxed_in": "r²SCAN", "before_relaxation": {"source": "a calculated one from the Alexandria database", "space_group": "P-4m2", "cell": {"a": 4.683, "c": 10.714}, "sites": [["La", "2g", 0, 0.5, 0.2419], ["Pt", "1a", 0, 0, 0], ["Pt", "2g", 0, 0.5, 0.6237], ["Au", "1b", 0.5, 0.5, 0], ["Sn", "1c", 0.5, 0.5, 0.5], ["Sn", "1d", 0, 0, 0.5], ["Sn", "2g", 0, 0.5, 0.8673]]}}, "notes_on_the_results": {"notes": ["No lower state came from starting with parallel or opposed spins."]}, "run_times": {"relaxation_and_ground_state": ["The learned potential PET-MAD, first guess at the structure, which DFT may not use (10 atoms): 13 s on 4 vCPUs (Intel Xeon).", "Our DFT code, r²SCAN single point, 7 runs (10 atoms): from 15 s (144 k-points, light settings) to 32 s (144 k-points, spin-polarised, light settings) on 4 vCPUs (AMD EPYC), summing to 2.7 min.", "Our DFT code, r²SCAN single point, 4 runs (20 atoms, 72 k-points, spin-polarised, light settings): 15 to 28 s each on 16 vCPUs (AMD EPYC), summing to 88 s.", "Our DFT code, r²SCAN relaxation (10 atoms, 192 k-points, 5 steps): 16 s on 16 vCPUs (AMD EPYC).", "Our DFT code, r²SCAN single point with band energies (10 atoms, 196 k-points, bands at 111 k-points): 15 s on 16 vCPUs (AMD EPYC).", "Our DFT code, r²SCAN single point with density of states (10 atoms, 147 k-points, 1,176-point k-mesh for the density of states): 16 s on 16 vCPUs (AMD EPYC).", "Our DFT code, r²SCAN+SOC single point with density of states (10 atoms, 147 k-points, 1,176-point k-mesh for the density of states): 55 s on 16 vCPUs (AMD EPYC).", "Together these used 62 vCPU-minutes."]}}